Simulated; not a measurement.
{"formula": "Zn4P6ON12", "space_group": "I-43m", "property": "vacancy", "of": {"defect": "N vacancy", "charge": 0}, "method": {"name": "r²SCAN supercell, relaxed in a fixed cell", "program": "dft", "known_error": "In 25 pure metals the vacancy's energy was 0.3 eV from the measured one on average and up to 1.1 eV off, and five vacancies other than O's in compounds with a gap were 0.2 to 1.1 eV too low; no alloy or metallic compound was checked, and of magnetic compounds only two oxides, whose O vacancies were 0.3 and 0.9 eV too high."}, "notes": ["It is in a supercell of 92 atoms that repeats every 11.3 Å.", "In the compound the chemical potential of N is at most its element's, and wherever it is lower, the vacancy costs less by as much.", "Only the neutral defect was calculated, though in a crystal with a gap a charged one may cost less.", "The remaining notes are on the crystal's structure and ground state.", "The gap in r²SCAN is typically 20 to 30% too narrow, by our tests."], "structure": {"cell": {"a": 8.023}, "sites": [["Zn", "8c", 0.1483, 0.1483, 0.1483], ["P", "12d", 0.25, 0.5, 0], ["O", "2a", 0, 0, 0], ["N", "24g", 0.1374, 0.1374, 0.4015]], "relaxed_in": "r²SCAN", "starting_structure": "a calculated one from the Materials Project"}, "values": {"formation_energy_with_its_atom_put_in_its_element_eV": 3.95, "the_same_with_no_atom_moved_eV": 4.22, "element_as": "N₂ molecules", "change_of_net_moment_muB": 1.0}, "ground_state": {"method": "r²SCAN", "program": "dft", "energy_above_hull_meV_per_atom": 0, "magnetic_order": "none"}, "notes_on_the_results": {"notes": ["Relaxing moves the nearest atoms: 2 P by 0.04 Å inwards.", "The crystal's gap in r²SCAN is 3.52 eV, and the vacancy leaves 1.0 electrons in it, about 2.1 eV above the valence band, and 2.0 empty states in it, about 3.3 eV above the valence band. Further empty levels lie down to about 0.1 eV under the conduction band, and further filled levels lie up to about 0.2 eV above the valence band.", "A learned potential (PET-OMat) gave DFT its first guess, and found no other low minimum by pushing the atoms around this vacancy."]}, "run_times": {"this_property": ["The learned potential PET-OMat, relaxations of a supercell with a vacancy (91 atoms, 1 defect position): 79 s on 16 vCPUs (AMD EPYC).", "r²SCAN relaxation in a fixed cell, 3 runs (2×2×2 k-mesh): from 24 s (92 atoms, 5 steps) to 40 s (91 atoms, spin-polarised, 4 steps) on 16 vCPUs (AMD EPYC), summing to 94 s.", "r²SCAN single point, 4 runs (91 atoms, spin-polarised): from 30 s (2×2×2 k-mesh) to 54 s (16 k-points) on 16 vCPUs (AMD EPYC), summing to 2.5 min.", "r²SCAN single point (23 atoms, 4×4×4 k-mesh): 12 s on 4 vCPUs (AMD EPYC).", "r²SCAN single point (23 atoms, 32 k-points): 6 s on 4 vCPUs (Intel Xeon 6975P-C).", "Together these used 87 vCPU-minutes.", "Its runs, timed or not, include those on the perfect crystal, but not any shared ones behind its element's energy."]}}